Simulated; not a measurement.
{"property": "energy of a planar fault", "host": "GaP", "host_structure": "wurtzite", "fault": "inclusion of four cubically stacked layers on (0 0 0 1)", "series": ["The inclusion of four cubically stacked layers on (0 0 0 1) in wurtzite crystals", "Planar faults in wurtzite GaP"], "definition": "The energy is the excess over the perfect crystal, for each unit of the fault's area. The energy is the whole inclusion's, with both its faces. A negative energy means that the faulted crystal lies below the perfect one.", "method": "r²SCAN, with plane waves and PAW, in a periodic cell of 36 atoms with no vacuum, and one fault in its 57 Å. The stacking defines the structure, so none was searched for. The atoms and the cell relaxed along the normal, keeping the threefold symmetry. The plane waves faded out smoothly about a cutoff of 360 eV, with Gaussian smearing of 0.01 eV, and energies are taken to zero width. It was relaxed on 7×7×1 (generalised) k-points, and its energy is on 12×12×1. The DFT code's search for lower electronic states ran on each final structure, and included magnetic ones. HSE06, PBEsol and LDA repeated it as single points on r²SCAN's structures, at 300, 300 and 300 eV. The structures were scaled by 0.997 for PBEsol and 0.989 for LDA, which brings the pure host to that functional's own volume. HSE06 took the coarser mesh, and its energies add r²SCAN's change from that to the finer one. TASK gave band edges alone. There is no spin–orbit coupling, and no vibration or temperature. Neighbours are listed out to 2.88 Å, or to 1.22 times the nearest one's distance if that is more.", "known_errors": "Against measured intrinsic, I2 and single Shockley faults in 20 semiconductors, the median error was 10% (6 mJ/m²) in r²SCAN, 11% in HSE06, 18% in PBEsol and 29% in LDA. r²SCAN missed by a factor of 1.7 to 4.6 in ZnO, where it was low, and in GaN, InN, BeO, ZnS and ZnSe, where it was high. Other stackings' energies weren't checked. Cells half as long again moved 14 faults' energies by 1.2 mJ/m² (0.5%) on average, and at most by 9 (2.5%).", "fault_energy_mJ_per_m2": {"r2SCAN": -101, "HSE06": -84.3, "PBEsol": -86.5, "LDA": -93.9}, "agreement": "The methods agree on the sign. They span 16.7, or 18% of their mean size.", "band_edges": {"about": "These are one-electron levels of the repeated cell, with no exciton. Each shift is from the perfect crystal's edge, aligned by the atoms' potentials midway between faults, and a narrowing over the gap means that the bands overlap. r²SCAN looked for the edges at the crystal's valleys and along lines of the plane's zone, and the other functionals took its best k-points, which are in the cell's first two reciprocal vectors. A share is a level's within 10 Å of a fault's middle, where 39% of the atoms lie. A level that the fault binds weakly or repels depends on the faults' spacing, and on the field that their steps of potential leave between them. A shift away from the gap comes from the repetition, and a lone fault has none. Against 12 measured falls of an exciton's energy at stacking faults, HSE06's narrowing had a median error of 23% (0.03 eV). It was within 15% for six of seven faults in 4H-SiC and 78% too large for the (4,1) fault, and 31 to 52% too small in GaN, ZnO and GaAs. Other boundaries' levels weren't checked. Cells half as long again moved five narrowings by 0.02 eV (14%) on average, and more than doubled 3C-SiC's, which is polar.", "HSE06": {"perfect_gap_eV": 2.179, "narrowing_eV": -0.024, "last_filled_level": {"shift_eV": -0.011, "share_near_a_fault": 0.13, "k_in_the_plane": [0.0, 0.0]}, "first_empty_level": {"shift_eV": 0.013, "share_near_a_fault": 0.06, "k_in_the_plane": [0.0, 0.0]}}, "r2SCAN": {"perfect_gap_eV": 1.741, "narrowing_eV": -0.022, "last_filled_level": {"shift_eV": -0.01, "share_near_a_fault": 0.14, "k_in_the_plane": [0.0, 0.0]}, "first_empty_level": {"shift_eV": 0.012, "share_near_a_fault": 0.06, "k_in_the_plane": [0.0, 0.0]}}, "TASK": {"perfect_gap_eV": 2.332, "narrowing_eV": -0.023, "last_filled_level": {"shift_eV": -0.011, "share_near_a_fault": 0.15, "k_in_the_plane": [0.0, 0.0]}, "first_empty_level": {"shift_eV": 0.012, "share_near_a_fault": 0.06, "k_in_the_plane": [0.0, 0.0]}}, "agreement_on_the_narrowing": "The methods agree on the sign. They span 0.002, or 9% of their mean size."}, "rise_in_an_electron's_potential_energy_across_the_fault_towards_the_cation_face_eV": {"r2SCAN": 0.012, "HSE06": -0.004, "PBEsol": 0.018, "LDA": 0.03}, "at_the_fault_r2SCAN": {"energy_for_each_cell_of_the_plane_meV": -80.2, "area_of_that_cell_ang2": 12.79, "on_the_coarser_mesh_mJ_per_m2": -101, "expansion_along_the_normal_ang": -0.069, "before_relaxing_mJ_per_m2": -96.8, "layers_by_cubic_or_hexagonal_stacking": "hhhhhhhcccchhhhhhh", "nearest_inequivalent_atoms": [{"element": "P", "height_ang": -3.55, "stacking": "cubic", "neighbours_ang": "4 Ga at 2.356", "bader_charge_e": -0.92}, {"element": "Ga", "height_ang": -2.76, "stacking": "cubic", "neighbours_ang": "3 P at 2.355, 1 P at 2.360", "bader_charge_e": 0.92}, {"element": "P", "height_ang": -0.4, "stacking": "cubic", "neighbours_ang": "4 Ga at 2.357", "bader_charge_e": -0.92}, {"element": "Ga", "height_ang": 0.39, "stacking": "cubic", "neighbours_ang": "4 P at 2.357", "bader_charge_e": 0.92}, {"element": "P", "height_ang": 2.75, "stacking": "cubic", "neighbours_ang": "3 Ga at 2.355, 1 Ga at 2.360", "bader_charge_e": -0.92}, {"element": "Ga", "height_ang": 3.55, "stacking": "cubic", "neighbours_ang": "4 P at 2.356", "bader_charge_e": 0.92}]}, "perfect_crystal_r2SCAN": {"space_group": "P6_3mc (186)", "unstrained_cell_to_which_the_indices_refer": {"a_ang": 3.842, "b_ang": 3.842, "c_ang": 6.338, "alpha": 90.0, "beta": 90.0, "gamma": 120.0}, "bulk_modulus_at_fixed_shape_and_sites_GPa": 88, "unstrained_gap_eV": 1.74, "atoms": [{"element": "P", "neighbours_ang": "3 Ga at 2.358, 1 Ga at 2.369", "bader_charge_e": -0.93}, {"element": "Ga", "neighbours_ang": "3 P at 2.358, 1 P at 2.369", "bader_charge_e": 0.93}]}, "structure_r2SCAN": {"space_group": "R3m (160)", "cell_ang": [[3.842, 0.0, 0.0], [1.921, 3.328, 0.0], [-1.921, 1.109, 56.971]], "atoms_ang": ["Ga 0.000 0.000 0.035", "P 1.921 3.328 2.404", "Ga 1.921 1.109 3.204", "P 1.921 1.109 5.573", "Ga 1.921 3.328 6.373", "P 1.921 3.328 8.742", "Ga 1.921 1.109 9.542", "P 1.921 1.109 11.911", "Ga 1.921 3.328 12.711", "P 1.921 3.328 15.080", "Ga 1.921 1.109 15.880", "P 1.921 1.109 18.249", "Ga 1.921 3.328 19.048", "P 1.921 3.328 21.419", "Ga 1.921 1.109 22.213", "P 1.921 1.109 24.571", "Ga 3.842 2.218 25.363", "P 3.842 2.218 27.723", "Ga 1.921 3.328 28.515", "P 1.921 3.328 30.875", "Ga 1.921 1.109 31.667", "P 1.921 1.109 34.025", "Ga 0.000 2.218 34.823", "P 0.000 2.218 37.193", "Ga 1.921 1.109 37.993", "P 1.921 1.109 40.362", "Ga 0.000 2.218 41.161", "P 0.000 2.218 43.530", "Ga 1.921 1.109 44.330", "P 1.921 1.109 46.699", "Ga 0.000 2.218 47.499", "P 0.000 2.218 49.868", "Ga 1.921 1.109 50.668", "P 1.921 1.109 53.037", "Ga 0.000 2.218 53.837", "P 0.000 2.218 56.206"]}, "run_times": ["r²SCAN relaxation of the perfect crystal, in the DFT code (4 atoms): 10 s on 8 vCPUs (AMD EPYC).", "r²SCAN relaxation of a fault, with single points of it and of the perfect crystal, in the DFT code (36 atoms): 335 s on 16 vCPUs (Intel Xeon).", "HSE06 single points on r²SCAN's structures, in the DFT code (36 atoms): 340 s on 16 vCPUs (Intel Xeon).", "PBEsol search for the perfect crystal's volume, in the DFT code (4 atoms): 21 s on 8 vCPUs (Intel Xeon).", "PBEsol single points on r²SCAN's structures, in the DFT code (36 atoms): 159 s on 16 vCPUs (Intel Xeon).", "LDA search for the perfect crystal's volume, in the DFT code (4 atoms): 18 s on 8 vCPUs (Intel Xeon).", "LDA single points on r²SCAN's structures, in the DFT code (36 atoms): 179 s on 16 vCPUs (Intel Xeon).", "TASK single points on r²SCAN's structures, in the DFT code (36 atoms): 361 s on 16 vCPUs (AMD EPYC)."]}